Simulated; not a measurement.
{"series": "A molecule breaks one of a surface atom's bonds (the etchant: HF; the surface: α-cristobalite SiO₂(101) with 4.9 single silanols per nm²; the site: 1; the bond: to *O (a back bond); the atom's end groups: F; the atom's bonds to the solid: 3; the reacting element: Sn)", "what_changes": "the proton's relay", "about": "These values are gathered from the members' own records, and the series may have further members that aren't given here. A pair of members is compared in the methods that have both. The methods disagree on it if two put it in opposite orders, each by more than any stated margin, and it's otherwise too close to tell if one is within that margin. Signs are counted likewise. A percentage is null where the mean size is within the margin. Agreement between methods doesn't show that they're right.", "quantities": [{"quantity": "the adsorption energy, in eV", "methods_and_checks": ["Plane-wave PAW DFT on slabs in VASP 6.6.1, with no zero-point terms. A learned potential proposed the structures, r²SCAN+rVV10 converged them, and any other method is a single point on those. Where 17 saddles from the same search were set against experiments, mostly for small molecules on silicon and metals, r²SCAN+rVV10's energy from the gas was off by 0.38 eV on average (70% of their mean size), and too low in 16. Against seven measured activation energies of eliminations from silanes, halodisilanes and germanes in the gas, r²SCAN+rVV10 with zero-point terms was off by 0.18 eV on average (8%), and missed our mark on the changes between like reactions (0.28 eV off, or about 100% of their mean size). On those molecules ωB97M-V (7%) and CCSD(T) (5%) met our marks. The highest step of one atom's removal didn't predict the measured activation energies of eight whole etches of Si and SiO₂, and missed our mark. Three of those, all by halogens or their atoms, had a stage for which no path to a stable product was found, and the other five were off by 0.8 eV on average (about 80%). These checks, and any counts of repeated searches, are from calculations in our DFT code, another code. The quickest 26 of 28 steps that were searched afresh in both codes had the same sort of outcome, though in one a search found only a part of the path. Their r²SCAN+rVV10 barriers and other energies differed by a mean 0.018 eV (under 2%), and by at most 0.05 eV but for two reaction energies (0.13 and 0.28 eV), whose searches probably found different products. The other 2 weren't compared. RPBE has no dispersion term, so can put a state that dispersion binds, as it does a large adsorbed molecule, far too high. The methods' agreement is therefore also counted without it. A value “on a cluster” is a hybrid's on the slab, corrected to the named method on a cluster that is cut from it, and so isn't independent of that hybrid's."], "members": [{"member": "H₂O", "note": "The bond may stay as a dative one, so this is an addition across it.", "r²SCAN+rVV10": -1.84, "CCSD(T) on a cluster": -1.53, "HSE06-D3(BJ)": -1.49, "rev-vdW-DF2": -1.5, "RPBE": -0.55, "ωB97M-V on a cluster": -1.66}, {"member": "none", "note": "The bond may stay as a dative one, so this is an addition across it.", "r²SCAN+rVV10": -0.7, "CCSD(T) on a cluster": -0.38, "HSE06-D3(BJ)": -0.47, "rev-vdW-DF2": -0.57, "RPBE": -0.11, "ωB97M-V on a cluster": -0.49}], "agreement": {"margin": 0.03, "all methods but CCSD(T) on a cluster and RPBE and ωB97M-V on a cluster": {"on_each_member's_sign": {"agree": 2, "disagree": 0}, "on_each_pair's_order": {"agree": 1, "disagree": 0}}, "all methods": {"on_each_member's_sign": {"agree": 2, "disagree": 0}, "on_each_pair's_order": {"agree": 1, "disagree": 0}}, "HSE06-D3(BJ) against r²SCAN+rVV10": {"on_each_member's_sign": {"agree": 2, "disagree": 0}, "on_each_pair's_order": {"agree": 1, "disagree": 0}, "mean_difference": 0.29, "mean_absolute_difference_as_percent_of_the_mean_size": 22.8, "mean_absolute_difference_in_changes_between_members_as_percent_of_their_mean_size": 10.5}, "rev-vdW-DF2 against r²SCAN+rVV10": {"on_each_member's_sign": {"agree": 2, "disagree": 0}, "on_each_pair's_order": {"agree": 1, "disagree": 0}, "mean_difference": 0.235, "mean_absolute_difference_as_percent_of_the_mean_size": 18.5, "mean_absolute_difference_in_changes_between_members_as_percent_of_their_mean_size": 18.4}, "CCSD(T) on a cluster against r²SCAN+rVV10": {"on_each_member's_sign": {"agree": 2, "disagree": 0}, "on_each_pair's_order": {"agree": 1, "disagree": 0}, "mean_difference": 0.315, "mean_absolute_difference_as_percent_of_the_mean_size": 24.8, "mean_absolute_difference_in_changes_between_members_as_percent_of_their_mean_size": 0.9}, "RPBE against r²SCAN+rVV10": {"on_each_member's_sign": {"agree": 2, "disagree": 0}, "on_each_pair's_order": {"agree": 1, "disagree": 0}, "mean_difference": 0.94, "mean_absolute_difference_as_percent_of_the_mean_size": 74.0, "mean_absolute_difference_in_changes_between_members_as_percent_of_their_mean_size": 61.4}, "ωB97M-V on a cluster against r²SCAN+rVV10": {"on_each_member's_sign": {"agree": 2, "disagree": 0}, "on_each_pair's_order": {"agree": 1, "disagree": 0}, "mean_difference": 0.195, "mean_absolute_difference_as_percent_of_the_mean_size": 15.4, "mean_absolute_difference_in_changes_between_members_as_percent_of_their_mean_size": 2.6}}}, {"quantity": "the reaction energy, in eV", "methods_and_checks": ["Plane-wave PAW DFT on slabs in VASP 6.6.1, with no zero-point terms. A learned potential proposed the structures, r²SCAN+rVV10 converged them, and any other method is a single point on those. Where 17 saddles from the same search were set against experiments, mostly for small molecules on silicon and metals, r²SCAN+rVV10's energy from the gas was off by 0.38 eV on average (70% of their mean size), and too low in 16. Against seven measured activation energies of eliminations from silanes, halodisilanes and germanes in the gas, r²SCAN+rVV10 with zero-point terms was off by 0.18 eV on average (8%), and missed our mark on the changes between like reactions (0.28 eV off, or about 100% of their mean size). On those molecules ωB97M-V (7%) and CCSD(T) (5%) met our marks. The highest step of one atom's removal didn't predict the measured activation energies of eight whole etches of Si and SiO₂, and missed our mark. Three of those, all by halogens or their atoms, had a stage for which no path to a stable product was found, and the other five were off by 0.8 eV on average (about 80%). These checks, and any counts of repeated searches, are from calculations in our DFT code, another code. The quickest 26 of 28 steps that were searched afresh in both codes had the same sort of outcome, though in one a search found only a part of the path. Their r²SCAN+rVV10 barriers and other energies differed by a mean 0.018 eV (under 2%), and by at most 0.05 eV but for two reaction energies (0.13 and 0.28 eV), whose searches probably found different products. The other 2 weren't compared. RPBE has no dispersion term, so can put a state that dispersion binds, as it does a large adsorbed molecule, far too high. The methods' agreement is therefore also counted without it. A value “on a cluster” is a hybrid's on the slab, corrected to the named method on a cluster that is cut from it, and so isn't independent of that hybrid's. A relay comes back unchanged, so it can't change this energy. Any differences here only show which forms of the surface and the product each case's search found."], "members": [{"member": "H₂O", "note": "The bond may stay as a dative one, so this is an addition across it. It's to the lowest product found, which is at another bond or site than the path. The path's own is -0.90 eV in r²SCAN+rVV10.", "r²SCAN+rVV10": -0.99, "HSE06-D3(BJ)": -0.8, "rev-vdW-DF2": -0.81, "RPBE": -0.46}, {"member": "none", "note": "The bond may stay as a dative one, so this is an addition across it. It's to the lowest product found, which is at another bond or site than the path. The path's own is -0.91 eV in r²SCAN+rVV10. ", "r²SCAN+rVV10": -0.99, "HSE06-D3(BJ)": -0.79, "rev-vdW-DF2": -0.81, "RPBE": -0.47}], "agreement": {"margin": 0.03, "all methods but RPBE": {"on_each_member's_sign": {"agree": 2, "disagree": 0}, "on_each_pair's_order": {"agree": 0, "disagree": 0, "too_close_to_tell": 1}}, "all methods": {"on_each_member's_sign": {"agree": 2, "disagree": 0}, "on_each_pair's_order": {"agree": 0, "disagree": 0, "too_close_to_tell": 1}}, "HSE06-D3(BJ) against r²SCAN+rVV10": {"on_each_member's_sign": {"agree": 2, "disagree": 0}, "on_each_pair's_order": {"agree": 0, "disagree": 0, "too_close_to_tell": 1}, "mean_difference": 0.195, "mean_absolute_difference_as_percent_of_the_mean_size": 19.7, "mean_absolute_difference_in_changes_between_members_as_percent_of_their_mean_size": null}, "rev-vdW-DF2 against r²SCAN+rVV10": {"on_each_member's_sign": {"agree": 2, "disagree": 0}, "on_each_pair's_order": {"agree": 0, "disagree": 0, "too_close_to_tell": 1}, "mean_difference": 0.18, "mean_absolute_difference_as_percent_of_the_mean_size": 18.2, "mean_absolute_difference_in_changes_between_members_as_percent_of_their_mean_size": null}, "RPBE against r²SCAN+rVV10": {"on_each_member's_sign": {"agree": 2, "disagree": 0}, "on_each_pair's_order": {"agree": 0, "disagree": 0, "too_close_to_tell": 1}, "mean_difference": 0.525, "mean_absolute_difference_as_percent_of_the_mean_size": 53.0, "mean_absolute_difference_in_changes_between_members_as_percent_of_their_mean_size": null}}}]}